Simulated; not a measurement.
{"formula": "LaY2TaO7", "space_group": "Cmcm", "property": "relaxed structure and formation energy", "method": {"name": "r²SCAN", "program": "dft", "known_error": "On oxides and halides in our tests, it missed measured formation enthalpies by 0.07 eV per atom and volumes by 1% on average. Its competing phases and elements may have used any of our builds. Put on one zero, their energies agreed within 0.13 meV per atom in nine of ten, but about one magnetic run in fifty ended in another state."}, "notes": ["A learned potential took the relaxation's first steps, and DFT finished it. No distortion of lower symmetry was looked for, except any that an order of spins or orbitals brings, so the crystal may be unstable against one.", "The values with spin–orbit coupling rest on a further run, with no atom moved. All the others leave it out.", "The hull is built from a list of measured and predicted phases of these elements, in the same method. Most of those were relaxed by a learned potential and then loosely by DFT, which in a few left the potential's cell as it was.", "In our tests the cohesive energies of 22 transition metals missed by 0.4 eV per atom on average, and a compound carries its elements' errors in proportion.", "A label such as O1 counts that element's sites, in the structure's order.", "Our list of phases has no other structure of this formula, so none was compared.", "In a wide-gap oxide of Ti, V, Nb, Ta, Mo or W, the gap in r²SCAN is typically 0 to 15% below the measured edge of absorption, by our tests."], "values": {"formation_energy_eV_per_atom": -3.722, "energy_above_hull_meV_per_atom": 0, "cohesive_energy_eV_per_atom": 7.36, "band_gap_eV": 4.23, "gap_is_direct": false, "least_direct_gap_eV": 4.45, "density_g_per_cm3": 6.68, "volume_Å3_per_atom": 13.77, "magnetic_order": "none", "formation_energy_with_spin_orbit_eV_per_atom": -3.721, "band_gap_with_spin_orbit_eV": 4.13, "least_direct_gap_with_spin_orbit_eV": 4.32, "dimensions_of_bonding": 3, "is_polar": false, "nearest_neighbours_Å": {"Ta–O": 1.98, "Y–O": 2.17, "La–O": 2.4}, "neighbours": {"La": "8 O (2 at 2.40, 2 at 2.44 and 4 at 2.69 Å) [distorted LaO₈ cube]", "Y": "7 O at 2.17 to 2.53 Å", "Ta": "6 O (4 at 1.98 and 2 at 2.01 Å) [TaO₆ octahedron, angles 84 to 96°]", "O1 and O3": "2 Y at 2.17 to 2.25 Å and 2 La at 2.40 to 2.44 Å", "O2": "2 Ta at 2.01 Å (142° apart) and 2 Y at 2.53 Å", "O4": "1 Ta at 1.98 Å, 2 Y at 2.30 and 2.45 Å and 1 La at 2.69 Å"}, "shortest_distances_of_other_pairs_Å": {"Y–Y": 3.52, "Y–Ta": 3.58, "La–Y": 3.71, "La–Ta": 3.77, "La–La": 3.8, "Ta–Ta": 3.8}, "lowest_mixture_of_other_formulas": [{"formula": "Y3TaO7", "space_group": "C222_1", "share_of_atoms": 0.667, "formation_energy_eV_per_atom": -3.715, "structure_is_from": "the Materials Project"}, {"formula": "La3TaO7", "space_group": "Cmcm", "share_of_atoms": 0.333, "formation_energy_eV_per_atom": -3.646, "structure_is_from": "the Materials Project"}], "energy_above_that_mixture_meV_per_atom": -29}, "structure": {"cell": {"a": 7.535, "b": 10.581, "c": 7.6}, "sites": [["La", "4a", 0, 0, 0], ["Y", "8g", 0.2333, 0.266, 0.25], ["Ta", "4b", 0, 0.5, 0], ["O", "4c", 0, 0.1451, 0.25], ["O", "4c", 0, 0.4384, 0.25], ["O", "4c", 0, 0.8614, 0.25], ["O", "16h", 0.1919, 0.3741, 0.5317]], "relaxed_in": "r²SCAN", "before_relaxation": {"source": "a guess, made by putting other elements into another crystal's structure, and relaxing or resizing it with learned potentials", "space_group": "Cmcm", "cell": {"a": 7.53, "b": 10.586, "c": 7.595}, "sites": [["La", "4a", 0, 0, 0], ["Y", "8g", 0.2336, 0.2656, 0.25], ["Ta", "4b", 0, 0.5, 0], ["O", "4c", 0, 0.1444, 0.25], ["O", "4c", 0, 0.4379, 0.25], ["O", "4c", 0, 0.8615, 0.25], ["O", "16h", 0.192, 0.3742, 0.5315]]}}, "notes_on_the_results": {"notes": ["Through its 8 O, La shares edges with 2 La, 8 Y and 2 Ta. Through its 7 O, Y shares edges with 4 La, 3 Y and 2 Ta, and corners with 1 Y and 2 Ta. Through its 6 O, Ta shares edges with 2 La and 4 Y, and corners with 4 Y and 2 Ta (Ta–O–Ta 142°).", "The formation energy is relative to double hcp La, hcp Y (ferromagnetic in r²SCAN, unlike the real metal; the moments lower that metal by about 40 meV per Y atom), bcc Ta and O₂ molecules.", "The relaxed crystal is itself among the listed phases, one built by analogy with a form of Dy₂YTaO₇.", "No moments survive from a start with parallel spins.", "The band gap is indirect, from the zone-boundary point k = (0, 1, 0) to Γ. The least direct gap lies at Γ. Here k is in the reciprocal axes of the conventional cell."]}, "run_times": {"relaxation_and_ground_state": ["The learned potential PET-MAD, first guess at the structure, which DFT may not use (22 atoms): 10 s on 4 vCPUs (AMD EPYC).", "r²SCAN single point, 3 runs (22 atoms): from 22 s (128 k-points) to 43 s (36 k-points, spin-polarised) on 4 vCPUs (AMD EPYC), summing to 91 s.", "r²SCAN relaxation (22 atoms, 36 k-points, 4 steps): 9 s on 16 vCPUs (AMD EPYC).", "r²SCAN single point with band energies (22 atoms, 36 k-points, bands at 53 k-points): 9 s on 16 vCPUs (AMD EPYC).", "r²SCAN single point with band energies (22 atoms, 36 k-points, bands at 18 k-points): 26 s on 4 vCPUs (AMD EPYC).", "r²SCAN+SOC single point with band energies (22 atoms, 3×3×3 k-mesh, bands at 11 k-points): 15 s on 16 vCPUs (AMD EPYC).", "Together these used 17 vCPU-minutes."]}}